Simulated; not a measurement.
{"formula": "CdBeS2", "space_group": "Pna2_1", "property": "point defect", "of": {"defect": "In on Cd's site"}, "method": {"name": "r²SCAN supercell at one k-point, searched from several starting structures in PBEsol, corrected for its size, and set against HSE06's band edges", "program": "VASP 6.6.1, with our DFT code for the band edges and the permittivity, and pydefect 0.10.1 for the correction"}, "notes": ["Charges from +1 to −1 were calculated, in a supercell of 64 atoms whose images lie 11.8 Å apart. There, at one mean-value k-point, away from Γ, VASP relaxed eleven defect structures with PBEsol, and then, with r²SCAN, the best at each charge that the defect held. A relaxation stops, often at its first step in the second functional, once it is predicted to gain under 4 meV more in the first or 8 meV in the second, and that gain is counted. One that runs out of steps may have up to 50 meV left. The size correction (after Kumagai and Oba) uses a static permittivity of 8.5 to 9.1 by axis.", "The remaining notes are on the crystal's structure and ground state.", "The gap in r²SCAN is typically 20 to 30% too narrow, by our tests."], "caution": "Some of these results are doubtful; see the notes after them.", "values": {"host_band_gap_eV": 3.6, "stable_charges": null, "transition_levels": [{"charges": "+1/0", "above_valence_band_eV": null, "below_conduction_band_eV": null}, {"charges": "0/-1", "above_valence_band_eV": null, "below_conduction_band_eV": null}], "formation_energy_with_fermi_level_at_valence_band_top_eV": {"+1": -1.73, "0": null, "-1": 4.17}, "formation_energy_with_fermi_level_in_mid_gap_eV": null, "growth_for_these_energies": {"favours_the_defect": "most", "chemical_potentials_from_elements_at_0_K_eV": {"In": 0.0, "Cd": -0.21}, "in_equilibrium_with": ["the phases into which the crystal would decompose, in its place", "solid CdS from the Materials Project", "solid InS from the Materials Project"]}, "unpaired_electrons": {"+1": 0, "0": 1, "-1": 0}}, "structure": {"cell": {"a": 6.443, "b": 7.657, "c": 6.196}, "sites": [["Cd", "4a", 0.0892, 0.1223, 0], ["Be", "4a", 0.0707, 0.6257, 0.0008], ["S", "4a", 0.0502, 0.596, 0.6592], ["S", "4a", 0.1111, 0.1543, 0.5927]], "relaxed_in": "r²SCAN", "starting_structure": "a calculated one from the Alexandria database"}, "ground_state": {"method": "r²SCAN", "program": "our DFT code", "energy_above_hull_meV_per_atom": 31, "magnetic_order": "none"}, "notes_on_the_results": {"notes": ["Aligned by the mean electrostatic potential, HSE06's valence-band top lies 0.41 eV below r²SCAN's, and its conduction-band bottom 0.13 eV above r²SCAN's, whose gap is 3.05 eV with the supercell's settings. Unless it is said below, a deep level stays put while those edges move, so its depth changes by that edge's shift.", "The charges' crossing (+1/−1) lies 2.95 eV above the valence-band top.", "At a charge of +1, it has 4 S at 2.49 Å, where Cd had 4 S at 2.54 Å. At a charge of −1, it has 4 S at 2.83 to 2.93 Å and 1 Be at 3.39 Å, where Cd had 4 S at 2.54 Å, and lies 0.3 Å off the site, and one S atom has moved 0.7 Å away from the defect's site. At a charge of 0 the defect has the localised electron. 41% of its orbital is on one In, with 49% in all on four S nearby. The In's 4 bonds to S, of 2.49 Å, lengthen by between 0.14 and 0.17 Å.", "These energies put the crystal 31 meV per atom above its competing phases of other formulas, so it is taken as level with them, which narrows the chemical potentials' range or fixes them.", "The following capture's numbers are only for information, and aren't settled, since the energy of one of its two charges isn't. At a charge of 0 the defect can capture a hole from the valence-band top, which frees 2.54 eV. The atoms then move, by 2.7 amu^½ Å in mass-weighted distance, and give 0.71 eV to phonons, so the emission peaks at 1.84 eV. Of that relaxation, 0.14 eV is the correction for the cell's size, mostly for the ions' polarisation beyond it. The motion and its forces are only those within the cell. By the forces that set off that motion, the phonons' mean energy is 37 meV, and so the Huang–Rhys factor is 19. That makes the band 0.38 eV wide at half its height in the cold, and 0.49 eV at 300 K. The two states' parabolas cross 1.2 eV up, which is the classical barrier to capture without light. Any error in HSE06's gap passes into these energies.", "At a charge of 0 the electron is loosely trapped. In our tests such ones came out up to 1.1 eV deeper than in HSE06, so that charge's energy and levels aren't settled. That charge may be the lowest in mid-gap, so the energy there isn't settled.", "These numbers aren't settled, and are only for information. The charges that came out stable are +1, 0 and −1. With the Fermi level at the valence-band top, the formation energy came out at 0.81 eV at a charge of 0. A localised carrier's energy is from an orbital of the distorted cell without it, and moves with its band edge from r²SCAN to HSE06. Counted from the valence-band top, the runs put the level (+1/0) at 2.54 eV and the level (0/−1) at 3.36 eV. In mid-gap the formation energy came out at 0.06 eV.", "With the Fermi level less than 1.73 eV above the valence-band top its energy is below zero, so it would form until it had pushed the Fermi level back.", "Only the nearest neighbours are listed, so longer bonds may be left out. HSE06 often makes so wide a gap too narrow, by a few tenths of an eV or, in the widest, by over 2 eV, so levels may lie further from one edge or both than is given, and one just inside the true gap may be missed. The edges' error also passes into the formation energies of charged states, and of those with a shallow or localised carrier."], "on_the_method": {"known_error": "Twenty donors' levels were 0.15 eV from measured ones on average, but the seven deeper than 0.1 eV were 0.4 off and the worst 1.4; formation energies were 0.5 eV off for Schottky and Frenkel pairs, nearly all in halides, and a like calculation of neutral oxygen vacancies was 0.8 eV off."}}, "run_times": {"this_property": ["Our DFT code, r²SCAN single point (16 atoms, 36 k-points): 12 s on 4 vCPUs (AMD EPYC).", "Our DFT code, HSE06 single point (16 atoms, 3×3×3 k-mesh): 41 s on 16 vCPUs (AMD EPYC).", "Our DFT code, r²SCAN single point with band energies (16 atoms, 64 k-points, bands at 4 k-points): 17 s on 4 vCPUs (AMD EPYC).", "Our DFT code, r²SCAN DFPT Γ-point phonons, permittivity and Born charges with their ground state (16 atoms, 36 k-points, further k-points of its own for the field's response): 2.8 min on 4 vCPUs (Intel Xeon 6975P-C).", "pydefect, finite-size charge corrections, 15 runs: 2 to 3 s each on 4 vCPUs (AMD EPYC), summing to 34 s.", "Its runs, timed or not, include those on the perfect crystal, and any on an element, but not those behind its hull of competing phases."]}}